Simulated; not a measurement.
{"material": "amorphous SiO₂/largely crystalline HfO₂ with an oxide layer of 75% Zr and 25% Ca", "family": "dipole layers between amorphous silica and largely crystalline hafnia", "design": {"dopant": "Zr", "codopant": "Ca", "share": 25}, "added_cations_1e14_per_cm2": {"Ca": 1.81, "Zr": 5.44}, "method": "Learned potentials made this structure. NEP89 quenched the two films, and PET-MAD relaxed them, and then, with every mass set to 25 u, melted the middle of the stack at 5000 K, held it at 3200 K for 4.5 ps, cooled it to 1400 K in 9 ps and then to 100 K, and relaxed it. r²SCAN at 500 eV (PAW, Γ point, dipole correction) then relaxed it for up to 12 steps, towards 0.12 eV/Å. Atoms tagged 0 stayed where the potentials put them, and those tagged 2 moved as one body. The undoped stacks' and crystalline oxides' values were calculated beforehand in the DFT code, with the same PAW files. A threshold shift is the vacuum step of a blank, which is the same stack with a layer of HfO₂, less this stack's.", "check_against_measurements": "This method missed its check: for six elements, differences between mean shifts were 0.32 V off, where 0.25 was allowed and predicting no change gives 0.44. That supports a large change's direction, and not its size. The other quantities are unchecked. No measured shift was compared for Ca. No measured shift was compared for Zr.", "limits": "There is no silicon channel, gate metal or fixed charge, and the layer was put at the interface by hand. The potentials have no explicit long-range electrostatics. PET-MAD's energies favour large dipoles more than r²SCAN's do, so it probably exaggerates differences between layers. The slab's free faces can set its gap. The melt's height is fixed by an assumed volume for each oxide, which the added thickness mostly repeats.", "note": "This is one small glass. Its step scatters from glass to glass by 0.6 to 1.2 V, depending on the layer, so only the mean of many is a prediction. A state's shares are as the DFT code divides it among the atoms, and another division would give other shares.", "zero_of_the_shifts": "The blank only adds HfO₂ to HfO₂, which should shift nothing, yet its vacuum step lies 0.26 ± 0.05 V from that of the stack with no layer, for an unknown cause. So the zero of these shifts is unsure by about that much, and those from the blank were mostly more negative than the measured ones.", "threshold_shift_of_all_cells_V": {"mean": -0.308, "standard_error": 0.065, "cells": 126, "mean_from_the_stack_with_no_layer": -0.053}, "r2SCAN": {"vacuum_step_hafnia_less_silica_eV": -1.206, "slab_gap_eV": 4.237, "highest_filled_state_shares": {"O": 0.94, "Si": 0.04, "Hf": 0.0, "Ca": 0.01, "Zr": 0.01}, "lowest_empty_state_shares": {"O": 0.38, "Si": 0.0, "Hf": 0.49, "Ca": 0.0, "Zr": 0.12}, "threshold_shift_V": -0.364, "largest_force_left_eV_per_angstrom": 0.103, "dopants": {"Ca": {"effective_coordination_number": 4.96, "oxygen_bond_angstrom": 2.353, "share_of_its_oxygens_on_Si": 0.67, "share_of_its_oxygens_on_Hf": 0.42}, "Zr": {"effective_coordination_number": 5.51, "oxygen_bond_angstrom": 2.091, "share_of_its_oxygens_on_Si": 0.55, "share_of_its_oxygens_on_Hf": 0.48}}, "Si_O_Si_bridges": 39, "oxygens_on_one_Si": 18, "O_O_bonds": 0}, "structure_from_the_learned_potentials": {"cell_angstrom": [10.5, 10.5, 29.0], "elements": "O Si Si O O Si Si O O Si O O O O O O Si Si O O O O O Si O O O O O Si O O Si Si Si O O O O O Si O Si O O Si O Si O O O O O O Si Si Si O Si O Si O O O O O Si Si Si O O O O O O O Hf O O Hf Hf O Hf O Hf O O Hf O O O Hf O O Hf O Hf O O Hf O O O O Hf O O O Hf Hf O O O Hf O Hf O Hf O O O Hf O Hf O Hf O O O Hf O O Hf O O Hf O Hf O O O Hf O O O Ca O O O Zr O O O O Zr Zr O Zr O Zr O Ca O O Zr O", "tags": "0111011010010010000011001111000001011000110100110100011000110100110110001221211212112121121222211112112222122112222121112112211212111221221121221111111111111111111111", "positions_angstrom": [[3.617, 1.126, 7.456], [10.172, 2.67, 12.031], [8.748, 3.06, 14.51], [8.034, 0.525, 10.273], [2.63, 7.328, 5.63], [5.662, 9.347, 15.223], [2.565, 1.693, 11.638], [6.095, 4.151, 5.867], [5.278, 9.727, 13.736], [1.507, 3.139, 6.252], [9.418, 0.23, 6.084], [1.858, 8.309, 10.001], [2.141, 4.634, 6.013], [0.182, 6.115, 6.076], [4.62, 2.4, 14.938], [10.441, 2.784, 5.92], [6.279, 2.517, 6.057], [1.749, 6.162, 6.406], [7.219, 9.412, 6.935], [8.988, 1.961, 8.006], [3.134, 0.316, 12.145], [0.222, 6.124, 14.772], [2.459, 2.173, 5.356], [8.832, 9.543, 7.036], [4.444, 7.105, 17.524], [10.284, 9.673, 10.977], [6.106, 7.774, 15.377], [10.418, 7.06, 11.206], [9.32, 8.074, 6.64], [2.61, 7.685, 8.725], [4.846, 8.746, 6.396], [6.202, 2.205, 7.656], [6.778, 5.261, 6.857], [7.074, 6.494, 14.897], [9.443, 6.507, 7.012], [9.312, 2.725, 10.635], [9.338, 2.033, 13.332], [1.699, 2.822, 7.847], [9.465, 6.393, 8.643], [7.808, 2.2, 5.605], [8.942, 9.695, 10.062], [5.861, 6.163, 10.701], [3.26, 8.761, 6.173], [8.503, 5.615, 11.145], [5.09, 1.649, 5.34], [9.194, 1.832, 6.382], [2.898, 1.853, 10.043], [0.843, 8.461, 11.244], [9.324, 9.931, 8.535], [1.965, 2.521, 15.183], [3.969, 6.852, 9.039], [2.619, 8.9, 7.651], [6.53, 4.688, 8.357], [0.165, 4.148, 12.485], [3.271, 3.009, 14.299], [3.077, 2.262, 8.483], [6.088, 8.315, 7.303], [6.265, 6.781, 6.812], [9.077, 6.762, 10.188], [0.96, 1.742, 11.801], [3.602, 1.123, 5.826], [3.196, 2.832, 12.675], [8.343, 5.433, 6.512], [1.749, 6.509, 8.013], [7.592, 2.391, 15.422], [7.756, 5.946, 16.242], [5.746, 3.326, 8.734], [8.279, 2.008, 9.588], [5.177, 7.392, 10.016], [5.972, 8.356, 8.935], [3.092, 10.142, 5.323], [4.138, 3.494, 8.584], [9.508, 2.496, 19.883], [0.297, 7.804, 21.654], [0.346, 9.556, 23.608], [9.485, 6.145, 19.849], [1.712, 9.554, 22.134], [6.552, 9.556, 20.103], [5.827, 5.53, 14.417], [6.961, 2.547, 22.152], [0.248, 7.87, 19.531], [5.549, 0.802, 21.664], [8.064, 2.523, 18.47], [4.19, 2.507, 19.872], [9.552, 4.298, 23.244], [4.534, 8.371, 11.135], [8.404, 9.552, 23.674], [10.493, 4.346, 19.561], [1.675, 9.48, 15.904], [8.072, 4.297, 21.865], [9.533, 9.265, 16.088], [6.96, 6.048, 22.152], [3.147, 9.552, 23.668], [8.406, 6.051, 23.674], [1.711, 2.553, 22.131], [7.175, 8.047, 18.101], [5.521, 7.798, 19.388], [3.538, 7.573, 14.22], [6.779, 2.776, 9.938], [6.964, 9.549, 22.148], [1.357, 9.627, 20.067], [4.271, 6.105, 19.852], [5.59, 2.547, 23.624], [5.545, 4.297, 21.666], [1.71, 6.054, 22.134], [2.827, 7.804, 21.85], [9.957, 7.18, 17.662], [8.075, 7.799, 21.86], [9.551, 7.8, 23.244], [5.329, 4.231, 19.503], [8.273, 4.362, 13.68], [5.546, 7.793, 21.665], [8.405, 2.547, 23.677], [9.553, 0.801, 23.243], [5.591, 6.046, 23.624], [8.2, 6.209, 18.164], [0.295, 4.303, 21.652], [5.362, 0.678, 19.567], [10.0, 3.358, 15.503], [8.957, 4.292, 18.153], [0.348, 2.553, 23.609], [2.769, 2.588, 18.431], [6.755, 2.6, 20.052], [4.294, 4.301, 23.246], [5.59, 9.55, 23.615], [2.856, 6.11, 18.388], [6.741, 5.89, 19.651], [2.829, 0.802, 21.848], [9.347, 1.066, 17.719], [4.294, 7.8, 23.246], [1.483, 6.003, 19.919], [3.81, 4.307, 18.03], [0.15, 0.73, 19.488], [2.825, 4.306, 21.85], [0.347, 6.051, 23.61], [8.209, 9.737, 17.492], [0.3, 0.807, 21.652], [4.295, 0.8, 23.244], [1.57, 0.894, 17.931], [1.482, 2.589, 19.976], [8.078, 0.8, 21.857], [1.191, 4.474, 15.701], [3.148, 2.553, 23.66], [3.148, 6.054, 23.665], [8.307, 8.203, 10.236], [6.562, 4.826, 12.116], [6.81, 10.311, 15.875], [6.819, 0.809, 18.118], [4.174, 1.212, 17.707], [0.575, 7.839, 16.104], [1.593, 8.522, 12.63], [4.228, 9.451, 19.169], [1.246, 4.123, 17.79], [8.095, 6.938, 13.739], [4.195, 6.366, 15.446], [5.887, 1.805, 16.323], [1.796, 8.03, 18.096], [9.628, 5.809, 12.977], [6.254, 3.367, 17.693], [3.662, 9.01, 12.72], [4.386, 9.58, 16.191], [0.301, 0.872, 15.793], [3.107, 4.608, 14.688], [2.186, 6.203, 16.394], [2.958, 9.785, 17.506], [9.478, 9.479, 19.174]]}, "structure_after_r2SCAN": {"cell_angstrom": [10.5, 10.5, 29.0], "elements": "O Si Si O O Si Si O O Si O O O O O O Si Si O O O O O Si O O O O O Si O O Si Si Si O O O O O Si O Si O O Si O Si O O O O O O Si Si Si O Si O Si O O O O O Si Si Si O O O O O O O Hf O O Hf Hf O Hf O Hf O O Hf O O O Hf O O Hf O Hf O O Hf O O O O Hf O O O Hf Hf O O O Hf O Hf O Hf O O O Hf O Hf O Hf O O O Hf O O Hf O O Hf O Hf O O O Hf O O O Ca O O O Zr O O O O Zr Zr O Zr O Zr O Ca O O Zr O", "tags": "0111011010010010000011001111000001011000110100110100011000110100110110001221211212112121121222211112112222122112222121112112211212111221221121221111111111111111111111", "positions_angstrom": [[3.617, 1.126, 7.456], [10.293, 2.67, 11.847], [9.056, 3.117, 14.337], [8.002, 0.538, 10.256], [2.63, 7.328, 5.63], [6.189, 9.442, 14.659], [2.67, 1.735, 11.546], [6.095, 4.151, 5.867], [5.651, 9.658, 13.19], [1.507, 3.139, 6.252], [9.418, 0.23, 6.084], [1.832, 8.356, 9.963], [2.141, 4.634, 6.013], [0.182, 6.115, 6.076], [5.117, 2.506, 14.34], [10.441, 2.784, 5.92], [6.279, 2.517, 6.057], [1.749, 6.162, 6.406], [7.219, 9.412, 6.935], [8.988, 1.961, 8.006], [3.151, 0.496, 12.395], [0.633, 6.173, 14.388], [2.459, 2.173, 5.356], [8.832, 9.543, 7.036], [4.785, 7.418, 17.029], [10.26, 9.711, 10.983], [6.408, 7.854, 14.974], [10.453, 7.104, 11.122], [9.32, 8.074, 6.64], [2.61, 7.685, 8.725], [4.846, 8.746, 6.396], [6.202, 2.205, 7.656], [6.778, 5.261, 6.857], [7.364, 6.556, 14.514], [9.443, 6.507, 7.012], [9.336, 2.73, 10.537], [9.514, 2.028, 13.167], [1.699, 2.822, 7.847], [9.465, 6.393, 8.643], [7.808, 2.2, 5.605], [8.921, 9.714, 10.061], [5.856, 6.256, 10.776], [3.26, 8.761, 6.173], [8.578, 5.583, 11.045], [5.09, 1.649, 5.34], [9.194, 1.832, 6.382], [3.028, 1.675, 9.972], [0.847, 8.519, 11.218], [9.324, 9.931, 8.535], [2.473, 2.607, 14.898], [3.969, 6.852, 9.039], [2.619, 8.9, 7.651], [6.53, 4.688, 8.357], [0.36, 4.127, 12.241], [3.69, 3.118, 13.914], [3.077, 2.262, 8.483], [6.088, 8.315, 7.303], [6.265, 6.781, 6.812], [9.08, 6.797, 10.155], [1.064, 1.736, 11.594], [3.602, 1.123, 5.826], [3.386, 3.007, 12.308], [8.343, 5.433, 6.512], [1.749, 6.509, 8.013], [8.057, 2.474, 15.427], [7.925, 5.93, 15.867], [5.746, 3.326, 8.734], [8.269, 2.002, 9.551], [5.156, 7.426, 10.014], [5.972, 8.356, 8.935], [3.092, 10.142, 5.323], [4.138, 3.494, 8.584], [9.88, 2.568, 19.238], [0.717, 7.921, 21.098], [0.766, 9.672, 23.053], [9.911, 6.272, 19.314], [2.132, 9.671, 21.578], [6.982, 9.69, 19.567], [6.116, 5.646, 13.962], [7.38, 2.664, 21.596], [0.654, 7.998, 18.971], [5.969, 0.919, 21.108], [8.439, 2.615, 17.746], [4.57, 2.665, 19.359], [9.972, 4.415, 22.688], [4.397, 8.493, 10.97], [8.824, 9.668, 23.118], [10.839, 4.412, 19.029], [2.311, 9.618, 15.324], [8.492, 4.414, 21.31], [10.146, 9.39, 15.518], [7.38, 6.165, 21.596], [3.567, 9.669, 23.112], [8.826, 6.168, 23.118], [2.131, 2.67, 21.575], [7.614, 8.198, 17.549], [5.983, 7.967, 18.861], [3.713, 7.663, 14.022], [6.781, 2.795, 9.941], [7.384, 9.666, 21.592], [1.761, 9.731, 19.526], [4.73, 6.267, 19.336], [6.01, 2.664, 23.069], [5.965, 4.414, 21.11], [2.13, 6.171, 21.578], [3.246, 7.921, 21.294], [10.366, 7.321, 17.076], [8.495, 7.916, 21.305], [9.97, 7.917, 22.688], [5.749, 4.315, 18.94], [8.479, 4.378, 13.506], [5.966, 7.91, 21.109], [8.825, 2.664, 23.122], [9.973, 0.918, 22.687], [6.011, 6.163, 23.069], [8.626, 6.365, 17.674], [0.715, 4.42, 21.096], [5.825, 0.841, 19.045], [10.428, 3.441, 15.127], [9.293, 4.424, 17.638], [0.768, 2.67, 23.054], [3.147, 2.736, 17.918], [7.182, 2.665, 19.466], [4.714, 4.418, 22.69], [6.01, 9.667, 23.059], [3.29, 6.321, 17.974], [7.168, 6.035, 19.129], [3.249, 0.918, 21.292], [9.8, 1.125, 17.129], [4.714, 7.917, 22.69], [1.884, 6.144, 19.395], [4.162, 4.502, 17.526], [0.552, 0.834, 18.926], [3.245, 4.423, 21.294], [0.766, 6.168, 23.054], [8.729, 9.823, 16.874], [0.72, 0.924, 21.096], [4.715, 0.917, 22.689], [2.024, 0.966, 17.42], [1.867, 2.686, 19.448], [8.497, 0.917, 21.302], [1.605, 4.556, 15.302], [3.568, 2.67, 23.105], [3.568, 6.171, 23.109], [8.296, 8.22, 10.233], [6.7, 4.673, 11.876], [7.452, 10.34, 15.156], [7.234, 0.796, 17.528], [4.562, 1.366, 17.235], [1.127, 7.968, 15.538], [1.611, 8.584, 12.602], [4.673, 9.611, 18.644], [1.575, 4.155, 17.325], [8.471, 7.076, 13.495], [4.561, 6.427, 15.101], [6.158, 1.655, 15.835], [2.201, 8.213, 17.532], [9.867, 5.791, 12.783], [6.49, 3.347, 17.205], [3.748, 9.134, 12.64], [5.071, 10.092, 15.672], [0.8, 0.941, 15.217], [3.522, 4.706, 14.288], [2.575, 6.247, 16.014], [3.455, 9.932, 16.975], [9.887, 9.586, 18.626]]}, "run_times": ["melt and quench of 2 cells with the learned potential PET-MAD, 64 runs (166 atoms): 1,982 to 6,646 s each on 4 vCPUs (AMD EPYC, Intel Xeon).", "r²SCAN relaxation, 126 runs (166 atoms): 110 to 870 s each on 16 vCPUs (AMD EPYC, Intel Xeon).", "HSE06 single point, 4 runs (166 atoms): 451 to 991 s each on 16 vCPUs (AMD EPYC, Intel Xeon)."]}